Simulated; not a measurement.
{"subject": "A step of wet etching: the Si–H bond of Si(SiH₃)₃–H, attacked in water by OH⁻, with 1 further water molecule", "context": "The cluster is a free molecule that stands for one site of silicon, with no lattice to hold it. The etchant is met in TMAH, KOH and ammonia baths. Clusters and etchants are crossed systematically, so this needn't be a workable etch, and one step's rate isn't a film's etch rate.", "cluster_smiles": "[SiH3][Si:1]([SiH3])([SiH3])[H:2]", "etchant_smiles": "[OH-:3]", "numbered_atoms": "1 is the centre, 2 leaves it, and 3 or an atom like it attacks. Protons on N, O, S and halogens are free to move, so the names are of the starting forms.", "total_charge": -1, "method": {"search": "A learned potential (OrbMol-v2), with a correction for the solvent that we fitted to DFT, searched at random for the complexes, intermediates and saddles, with protons passing directly or by way of the other molecules. It kept only paths on which the named etchant breaks the named bond, though a water may bind the centre too, and which leave the cluster's other bonds whole. So an attack by another of the molecules, on another bond or on a capping group may be faster. Most of that search ran on a quicker network that we taught to copy the potential, which then refined the lowest. All structures are closed shells, so no path by way of radicals, or of the solid's own electrons and holes, was searched.", "structures_and_vibrations": "B3LYP-D4 in PySCF, in a C-PCM continuum of water with SMD's radii (but at least 2 Å for metals), then converged the lowest candidates, followed each saddle downhill to both its ends by relaxations in short steps, and gave the vibrations, by differences of its forces. Its basis is def2-SVP on H to F, and def2-TZVP on heavier atoms without the main groups' f functions, with diffuse functions on N, chalcogens and halogens. Every structure, vibration and energy here is from DFT or beyond. ", "energies": "Final energies are single points by PySCF, in the def2-TZVPD basis with density fitting, in SMD's continuum of water at 25 °C, with SMD18's radii for Br and I and at least 2 Å for each metal. Elements past Kr have def2's scalar-relativistic core potentials, and there is no other relativity, no spin–orbit coupling and no counterpoise correction. The second continuum is C-PCM, with 1.2 times the van der Waals radii (1.32 Å for H, and at least 2.4 Å for metals) and no surface tensions. The values in a vacuum are on the same structures. There most ions with two or more negative charges don't bind their last electrons, which only the basis holds in. CCSD(T) is a composite estimate of its basis limit in a vacuum, with ωB97M-V's solvation energy added: Hartree–Fock in quadruple zeta, MP2's correlation extrapolated from triple and quadruple zeta (both by PySCF), and Psi4's DLPNO-CCSD(T) less its local MP2 in triple zeta, with its normal cut-offs, but for a tight one on pairs and looser ones on triples. The bases are jun-cc-pV(n+d)Z for H, B to F and Al to Cl, cc-pwCVnZ for the d block, and aug-cc-pwCVnZ less its highest diffuse shell for the heavier p block, with core potentials from Cu on. The d block's outer cores and the heavier p block's d shells are correlated, and other cores are frozen. On 14 small reactions of ours, the local approximation was 0.014 eV (0.6% of their mean size) from canonical CCSD(T) on average, and at most 0.04 eV (3%), and bound every complex a little too weakly.", "charges_and_bond_orders": "Charges, Wiberg's bond orders (both in intrinsic atomic orbitals) and frontier levels are ωB97M-V's in SMD. Atoms are numbered by their lines in that point's own structure, and angles are in degrees.", "free_energies": "A free energy adds to each method's energy the zero-point and thermal terms of a rigid rotor and harmonic oscillator, with Grimme's free-rotor entropy for soft modes, at 1 mol/L. Each state is the lowest arrangement that was found for it, with no symmetry number or entropy of conformers, so values are for one bond. Changes of conformer and of hydrogen bonds, the moves of protons away from an intermediate's centre or within the reactants' and products' complexes, and a metal's uptake of water are all taken to be fast.", "barriers_and_rates": "The barrier is the largest rise in free energy along the path, from the separate reactants, their complex, or any intermediate that is reached before that rise's top. B3LYP-D4, with estimated thermal terms, judges which minima off the path are so reached. But where such a minimum seemed deep enough to raise the barrier, and its way in lay within about 30 kJ/mol of that top, ωB97M-V at 25 °C settles it for all methods. Every method's barrier is along the path that is lowest by ωB97M-V, which needn't be its own lowest. Rates are Eyring's, with no tunnelling or recrossing. The continuum is that of pure water at 25 °C at every temperature, which is a rough stand-in for a hot or concentrated bath, and its own entropy is counted in the energy. Bringing molecules together costs a gas's entropy here, so a barrier from the separate reactants probably grows too fast with temperature, by roughly 15 kJ/mol in 100 K, and these rates give no reliable activation energy."}, "known_errors": "These calculations missed their check against measurements, in every method. On 31 measured rates of molecules in water, ωB97M-V's barriers are 13 kJ/mol (17%) off on average, which is over a hundredfold in rate. It orders 49 of 53 clearly different pairs of molecules' rates rightly, but its differences are about as far off as the measured ones are large. Against 19 etch rates of Si, Ge and their compounds, each taken as one site's barrier, it's 27 kJ/mol (30%) off, and orders only 16 of 21 clear pairs rightly, so it doesn't predict selectivities. Its 22 activation energies are 30 kJ/mol (51%) too low on average. No molecule tested an oxidation, fluoride's attack on Si, or any bond of Si or Ge but Si–O, and nothing tested HfO₂, ZrO₂, a low-k film or any III–V compound but AlN. For Si–Si and Si–H bonds, ωB97M-V's barriers are 4 kJ/mol (5%) off on average against five etch rates of silicon, in baths with no oxidant. The continuum alone hydrates a small ion too weakly, so with few waters the separate reactants lie too high, by tens of kJ/mol where there are none, and the levels above them are too low. The barrier can still be much higher, with so little water to carry a proton or hydrate the group that leaves. Water's own path also runs in such a bath, so a barrier above water's doesn't mean that this etchant slows the step. In our own tests, three new searches in place of the one, with an earlier and less thorough way of following them up, moved 102 barriers by 4 kJ/mol (6%) on average, 13 of them by over 10, and by at most 26. Converging and vibrating the structures again in a triple-zeta basis on every atom moved 21 smaller cases' barriers by 1.2 kJ/mol (1.4%) on average, and by at most 4. The forces leave out the grid's response. Adding it, on a finer grid, moved 34 structures' free energies by 0.3 kJ/mol on average (0.4% of a typical barrier), and by at most 3.", "separate_reactants": {"about": "The zero of every level is the cluster alone at 1 mol/L, and the etchant together with its waters at 1 mol/L, each in the continuum.", "cluster": {"centre": "Si2", "centre's_charge": -0.0, "centre's_neighbours": [{"atoms": "Si2–H8", "group": "H, which leaves", "length_ang": 1.491, "bond_order": 0.96, "charge": -0.09}, {"atoms": "Si2–Si1", "group": "SiH₃", "length_ang": 2.346, "bond_order": 1.0, "charge": 0.41, "angle_from_the_leaving_atom": 109}, {"atoms": "Si2–Si3", "group": "SiH₃", "length_ang": 2.346, "bond_order": 1.0, "charge": 0.41, "angle_from_the_leaving_atom": 109}, {"atoms": "Si2–Si4", "group": "SiH₃", "length_ang": 2.346, "bond_order": 1.0, "charge": 0.41, "angle_from_the_leaving_atom": 109}], "highest_filled_eV": -9.767, "lowest_empty_eV": 1.078}, "etchant_with_its_waters": {"molecules": "OH⁻ + H₂O", "highest_filled_eV": -9.357}}, "mechanism": "associative: the centre takes a new group, and the bond breaks afterwards", "lowest_path_found": [{"point": "the reactants' complex", "molecules": "Si₄H₁₀ + OH⁻ + H₂O", "free_energy_at_25_C_kJ_per_mol": {"ωB97M-V": 28.1, "PBE0-D3(BJ)": 29.1, "r²SCAN-D4": 26.9, "LC-ωPBE-D3(BJ)": 29.5, "CCSD(T)": 29.5, "ωB97M-V in C-PCM": 33.2}, "energy_without_thermal_terms_by_ωB97M-V_kJ_per_mol": -14.2, "centre": "Si2", "centre's_charge": -0.01, "centre's_neighbours": [{"atoms": "Si2–H5", "group": "H, which leaves", "length_ang": 1.492, "bond_order": 0.96, "charge": -0.09}, {"atoms": "Si2–Si1", "group": "SiH₃", "length_ang": 2.347, "bond_order": 1.0, "charge": 0.41, "angle_from_the_leaving_atom": 108}, {"atoms": "Si2–Si3", "group": "SiH₃", "length_ang": 2.348, "bond_order": 1.0, "charge": 0.41, "angle_from_the_leaving_atom": 108}, {"atoms": "Si2–Si4", "group": "SiH₃", "length_ang": 2.345, "bond_order": 1.0, "charge": 0.41, "angle_from_the_leaving_atom": 109}]}, {"point": "saddle 1", "what": "Between the two ends of its descents, Si2–O6 forms.", "unstable_mode_per_cm": "104i", "that_mode_mostly_changes": ["Si2–O6"], "free_energy_at_25_C_kJ_per_mol": {"ωB97M-V": 32.2, "PBE0-D3(BJ)": 38.6, "r²SCAN-D4": 33.8, "LC-ωPBE-D3(BJ)": 41.0, "CCSD(T)": 40.0, "ωB97M-V in C-PCM": 16.4}, "energy_without_thermal_terms_by_ωB97M-V_kJ_per_mol": -20.7, "centre": "Si2", "centre's_charge": 0.14, "centre's_neighbours": [{"atoms": "Si2–H5", "group": "H, which leaves", "length_ang": 1.543, "bond_order": 0.82, "charge": -0.24}, {"atoms": "Si2–Si1", "group": "SiH₃", "length_ang": 2.341, "bond_order": 0.98, "charge": 0.4, "angle_from_the_leaving_atom": 98}, {"atoms": "Si2–Si3", "group": "SiH₃", "length_ang": 2.335, "bond_order": 0.98, "charge": 0.4, "angle_from_the_leaving_atom": 100}, {"atoms": "Si2–Si4", "group": "SiH₃", "length_ang": 2.336, "bond_order": 0.98, "charge": 0.4, "angle_from_the_leaving_atom": 99}, {"atoms": "Si2–O6", "group": "OH", "length_ang": 2.248, "bond_order": 0.18, "charge": -0.99, "hydrogen_bonds_accepted": 1, "angle_from_the_leaving_atom": 179}]}, {"point": "intermediate 1", "what": "an adduct", "molecules": "Si₄H₁₁O⁻ + H₂O", "free_energy_at_25_C_kJ_per_mol": {"ωB97M-V": 6.6, "PBE0-D3(BJ)": 11.5, "r²SCAN-D4": 10.5, "LC-ωPBE-D3(BJ)": 22.6, "CCSD(T)": 15.3, "ωB97M-V in C-PCM": -13.5}, "energy_without_thermal_terms_by_ωB97M-V_kJ_per_mol": -42.5, "centre": "Si2", "centre's_charge": 0.5, "centre's_neighbours": [{"atoms": "Si2–H5", "group": "H, which leaves", "length_ang": 1.491, "bond_order": 0.89, "charge": -0.16}, {"atoms": "Si2–Si1", "group": "SiH₃", "length_ang": 2.793, "bond_order": 0.51, "charge": -0.02, "angle_from_the_leaving_atom": 79}, {"atoms": "Si2–Si3", "group": "SiH₃", "length_ang": 2.329, "bond_order": 0.98, "charge": 0.34, "angle_from_the_leaving_atom": 121}, {"atoms": "Si2–Si4", "group": "SiH₃", "length_ang": 2.333, "bond_order": 0.97, "charge": 0.33, "angle_from_the_leaving_atom": 117}, {"atoms": "Si2–O6", "group": "OH", "length_ang": 1.779, "bond_order": 0.49, "charge": -0.93, "hydrogen_bonds_accepted": 1, "angle_from_the_leaving_atom": 97}]}, {"point": "saddle 2", "what": "Between the two ends of its descents, Si2–H5 breaks and H17 moves from O6 to H5.", "unstable_mode_per_cm": "193i", "that_mode_mostly_changes": ["Si2–H5", "H5–H17"], "free_energy_at_25_C_kJ_per_mol": {"ωB97M-V": 49.8, "PBE0-D3(BJ)": 49.9, "r²SCAN-D4": 47.5, "LC-ωPBE-D3(BJ)": 57.8, "CCSD(T)": 59.6, "ωB97M-V in C-PCM": 32.1}, "energy_without_thermal_terms_by_ωB97M-V_kJ_per_mol": 7.1, "centre": "Si2", "centre's_charge": 0.49, "centre's_neighbours": [{"atoms": "Si2–H5", "group": "H, which leaves", "length_ang": 2.459, "bond_order": 0.13, "charge": -0.53}, {"atoms": "Si2–Si1", "group": "SiH₃", "length_ang": 2.357, "bond_order": 0.92, "charge": 0.34, "angle_from_the_leaving_atom": 171}, {"atoms": "Si2–Si3", "group": "SiH₃", "length_ang": 2.344, "bond_order": 0.95, "charge": 0.35, "angle_from_the_leaving_atom": 76}, {"atoms": "Si2–Si4", "group": "SiH₃", "length_ang": 2.345, "bond_order": 0.95, "charge": 0.35, "angle_from_the_leaving_atom": 77}, {"atoms": "Si2–O6", "group": "OH", "length_ang": 1.687, "bond_order": 0.71, "charge": -0.93, "hydrogen_bonds_accepted": 0, "angle_from_the_leaving_atom": 70}], "other_changing_bonds": [{"atoms": "H5–H17", "length_ang": 1.691, "bond_order": 0.08}]}, {"point": "the products' complex", "molecules": "Si₄H₉O⁻ + H₂ + H₂O", "free_energy_at_25_C_kJ_per_mol": {"ωB97M-V": -59.5, "PBE0-D3(BJ)": -53.5, "r²SCAN-D4": -66.8, "LC-ωPBE-D3(BJ)": -51.6, "CCSD(T)": -60.8, "ωB97M-V in C-PCM": -72.7}, "energy_without_thermal_terms_by_ωB97M-V_kJ_per_mol": -82.4, "centre": "Si2", "centre's_charge": 0.62, "centre's_neighbours": [{"atoms": "Si2–H5", "group": "H₂, which leaves", "length_ang": 3.668, "bond_order": 0, "charge": -0.0}, {"atoms": "Si2–Si1", "group": "SiH₃", "length_ang": 2.366, "bond_order": 0.91, "charge": 0.3}, {"atoms": "Si2–Si3", "group": "SiH₃", "length_ang": 2.365, "bond_order": 0.91, "charge": 0.29}, {"atoms": "Si2–Si4", "group": "SiH₃", "length_ang": 2.367, "bond_order": 0.91, "charge": 0.28}, {"atoms": "Si2–O6", "group": "O", "length_ang": 1.606, "bond_order": 0.96, "charge": -1.14, "hydrogen_bonds_accepted": 1}], "imaginary_modes_counted_as_real_per_cm": ["22i"]}], "barrier": {"at_25_C_kJ_per_mol": {"ωB97M-V": 49.8, "PBE0-D3(BJ)": 49.9, "r²SCAN-D4": 47.5, "LC-ωPBE-D3(BJ)": 57.8, "CCSD(T)": 59.6, "ωB97M-V in C-PCM": 45.6}, "range_over_the_methods_kJ_per_mol": 14.0, "that_range_as_percent_of_ωB97M-V's_barrier": 28, "by_ωB97M-V_it_runs": "from the separate reactants to saddle 2", "its_parts_by_ωB97M-V_kJ_per_mol": {"energy_in_a_vacuum": -120.1, "the_continuum": 127.2, "zero_point_energy": 0.5, "thermal_enthalpy": -0.1, "minus_T_times_entropy": 42.3}, "the_same_rise_by_the_structures'_B3LYP-D4_kJ_per_mol": 69.2}, "rates": [{"celsius": 25, "barrier_by_ωB97M-V_kJ_per_mol": 49.8, "log10_of_the_rate_per_second_with_1_mol_per_L_of_etchant": {"ωB97M-V": 4.1, "PBE0-D3(BJ)": 4.1, "r²SCAN-D4": 4.5, "LC-ωPBE-D3(BJ)": 2.7, "CCSD(T)": 2.4, "ωB97M-V in C-PCM": 4.8}, "log10_of_the_dilute_rate_constant_from_the_separate_reactants_by_ωB97M-V_L_per_mol_s": 4.1}, {"celsius": 80, "barrier_by_ωB97M-V_kJ_per_mol": 57.8, "log10_of_the_rate_per_second_with_1_mol_per_L_of_etchant": {"ωB97M-V": 4.3, "PBE0-D3(BJ)": 4.3, "r²SCAN-D4": 4.6, "LC-ωPBE-D3(BJ)": 3.1, "CCSD(T)": 2.9, "ωB97M-V in C-PCM": 6.0}}], "another_path": {"mechanism": "associative: the centre takes a new group, and the bond breaks afterwards", "points": ["the reactants' complex", "saddle 1", "intermediate 1", {"point": "saddle 3", "what": "Between the two ends of its descents, Si2–H5 breaks.", "unstable_mode_per_cm": "149i", "that_mode_mostly_changes": ["Si2–H5"], "free_energy_at_25_C_kJ_per_mol": {"ωB97M-V": 54.3, "PBE0-D3(BJ)": 53.7, "r²SCAN-D4": 48.7, "LC-ωPBE-D3(BJ)": 62.7, "CCSD(T)": 66.0, "ωB97M-V in C-PCM": 33.1}, "energy_without_thermal_terms_by_ωB97M-V_kJ_per_mol": 8.1, "centre": "Si2", "centre's_charge": 0.53, "centre's_neighbours": [{"atoms": "Si2–H5", "group": "H, which leaves", "length_ang": 2.492, "bond_order": 0.1, "charge": -0.52}, {"atoms": "Si2–Si1", "group": "SiH₃", "length_ang": 2.366, "bond_order": 0.9, "charge": 0.32, "angle_from_the_leaving_atom": 175}, {"atoms": "Si2–Si3", "group": "SiH₃", "length_ang": 2.341, "bond_order": 0.95, "charge": 0.34, "angle_from_the_leaving_atom": 69}, {"atoms": "Si2–Si4", "group": "SiH₃", "length_ang": 2.342, "bond_order": 0.95, "charge": 0.34, "angle_from_the_leaving_atom": 70}, {"atoms": "Si2–O6", "group": "OH", "length_ang": 1.678, "bond_order": 0.74, "charge": -0.92, "hydrogen_bonds_accepted": 0, "angle_from_the_leaving_atom": 84}]}, {"point": "intermediate 2", "what": "an intermediate with the bond broken and a new group on the centre", "molecules": "Si₄H₁₀O + H⁻ + H₂O", "free_energy_at_25_C_kJ_per_mol": {"ωB97M-V": 53.9, "PBE0-D3(BJ)": 56.5, "r²SCAN-D4": 49.1, "LC-ωPBE-D3(BJ)": 61.7, "CCSD(T)": 66.8, "ωB97M-V in C-PCM": 31.0}, "energy_without_thermal_terms_by_ωB97M-V_kJ_per_mol": 10.1, "centre": "Si2", "centre's_charge": 0.52, "centre's_neighbours": [{"atoms": "Si2–H5", "group": "H, which leaves", "length_ang": 3.678, "bond_order": 0, "charge": -0.7}, {"atoms": "Si2–Si1", "group": "SiH₃", "length_ang": 2.346, "bond_order": 0.97, "charge": 0.38, "angle_from_the_leaving_atom": 172}, {"atoms": "Si2–Si3", "group": "SiH₃", "length_ang": 2.365, "bond_order": 0.94, "charge": 0.34, "angle_from_the_leaving_atom": 68}, {"atoms": "Si2–Si4", "group": "SiH₃", "length_ang": 2.365, "bond_order": 0.94, "charge": 0.34, "angle_from_the_leaving_atom": 68}, {"atoms": "Si2–O6", "group": "OH", "length_ang": 1.667, "bond_order": 0.77, "charge": -0.93, "hydrogen_bonds_accepted": 0, "angle_from_the_leaving_atom": 81}]}, {"point": "saddle 4", "what": "Between the two ends of its descents, H17 moves from O6 to O7 and H19 moves from O7 to H5.", "unstable_mode_per_cm": "925i", "that_mode_mostly_changes": ["H5–H19", "O7–H19"], "free_energy_at_25_C_kJ_per_mol": {"ωB97M-V": 50.7, "PBE0-D3(BJ)": 48.1, "r²SCAN-D4": 37.3, "LC-ωPBE-D3(BJ)": 56.3, "CCSD(T)": 62.8, "ωB97M-V in C-PCM": 25.5}, "energy_without_thermal_terms_by_ωB97M-V_kJ_per_mol": 19.2, "note": "By ωB97M-V, with the thermal terms, it lies under a neighbouring minimum, and so is no barrier from that side.", "centre": "Si2", "centre's_charge": 0.53, "centre's_neighbours": [{"atoms": "Si2–H5", "group": "H, which leaves", "length_ang": 4.364, "bond_order": 0, "charge": -0.61}, {"atoms": "Si2–Si1", "group": "SiH₃", "length_ang": 2.356, "bond_order": 0.94, "charge": 0.34, "angle_from_the_leaving_atom": 108}, {"atoms": "Si2–Si3", "group": "SiH₃", "length_ang": 2.359, "bond_order": 0.94, "charge": 0.33, "angle_from_the_leaving_atom": 58}, {"atoms": "Si2–Si4", "group": "SiH₃", "length_ang": 2.347, "bond_order": 0.97, "charge": 0.38, "angle_from_the_leaving_atom": 143}, {"atoms": "Si2–O6", "group": "OH", "length_ang": 1.66, "bond_order": 0.78, "charge": -0.95, "hydrogen_bonds_accepted": 0, "angle_from_the_leaving_atom": 59}], "other_changing_bonds": [{"atoms": "H5–H19", "length_ang": 1.14, "bond_order": 0.45}, {"atoms": "O7–H19", "length_ang": 1.14, "bond_order": 0.48}]}, "the products' complex"], "barrier_at_25_C_kJ_per_mol": {"ωB97M-V": 54.3, "PBE0-D3(BJ)": 56.5, "r²SCAN-D4": 49.1, "LC-ωPBE-D3(BJ)": 62.7, "CCSD(T)": 66.8, "ωB97M-V in C-PCM": 46.6}}, "net_reaction": {"about": "That bond's reaction with the neutral reagent, between separate molecules in the continuum with no explicit water, each at 1 mol/L but for water, which is pure. Against eight measured equilibria, ωB97M-V's net reactions are 28 kJ/mol (109%) too favourable for the four in which HF replaces a borate's OH, and 6 (47%) off on average for the rest.", "smiles": "O + [SiH3][SiH]([SiH3])[SiH3] >> O[Si]([SiH3])([SiH3])[SiH3] + [H][H]", "free_energy_at_25_C_kJ_per_mol": {"ωB97M-V": -34.3, "PBE0-D3(BJ)": -27.4, "r²SCAN-D4": -38.5, "LC-ωPBE-D3(BJ)": -30.3, "CCSD(T)": -31.4, "ωB97M-V in C-PCM": -41.6}, "energy_without_thermal_terms_by_ωB97M-V_kJ_per_mol": -20.8}, "starts_in_the_search": 10660, "series": ["Si–H, with H or SiH₃ on the centre, in which what changes is the number of SiH₃ groups on the centre", "Si–H, with OH or SiH₃ on the centre, in which what changes is the number of SiH₃ groups on the centre", "Si–H, with F or SiH₃ on the centre, in which what changes is the number of SiH₃ groups on the centre", "Si–H, with SiH₃ or GeH₃ on the centre, in which what changes is the number of GeH₃ groups on the centre", "M–H with three M′H₃ groups, in which what changes is the elements M and M′", "Si–H, with SiH₃ or OSiH₃ on the centre, in which what changes is the number of OSiH₃ groups on the centre", "Si(SiH₃)₃–H with each etchant"], "structures_ang": {"the separate cluster": ["Si -0.854 -2.035 -0.219", "Si -0.554 0.232 0.304", "Si -0.176 1.452 -1.663", "Si 1.281 0.477 1.745", "H 0.366 -2.557 -0.890", "H -1.093 -2.835 1.012", "H -2.010 -2.222 -1.136", "H -1.780 0.748 0.977", "H 1.048 0.942 -2.337", "H 0.017 2.896 -1.365", "H -1.322 1.314 -2.602", "H 1.491 1.907 2.096", "H 1.077 -0.292 3.001", "H 2.510 -0.028 1.078"], "the reactants' complex": ["Si -2.221 -0.513 -0.087", "Si -0.087 -1.463 -0.313", "Si 1.404 -0.854 1.395", "Si 0.823 -0.859 -2.388", "H -0.244 -2.947 -0.272", "O -0.619 2.237 2.098", "O 0.287 2.930 -0.170", "H -2.724 -0.646 1.305", "H -2.206 0.924 -0.457", "H -3.167 -1.220 -0.994", "H 1.935 0.514 1.174", "H 0.752 -0.907 2.729", "H 2.550 -1.803 1.397", "H -0.074 -1.259 -3.505", "H 1.000 0.617 -2.434", "H 2.150 -1.497 -2.598", "H 0.151 2.095 2.666", "H -0.224 2.493 1.162", "H 0.513 2.158 -0.708"], "saddle 1": ["Si 1.335 -1.845 -0.223", "Si 0.069 -0.043 -1.016", "Si -2.173 0.071 -0.374", "Si 1.224 1.954 -1.385", "H -0.104 -0.510 -2.476", "O 0.333 0.606 1.120", "O -0.492 -0.850 3.109", "H 2.597 -1.407 0.439", "H 1.732 -2.777 -1.320", "H 0.586 -2.663 0.771", "H -2.480 -0.920 0.697", "H -3.138 -0.201 -1.483", "H -2.525 1.415 0.168", "H 0.551 3.111 -0.727", "H 2.607 1.888 -0.831", "H 1.366 2.314 -2.828", "H -0.047 1.485 1.266", "H -0.185 -0.286 2.314", "H -1.257 -1.341 2.777"], "intermediate 1": ["Si 1.387 2.284 -0.104", "Si 0.617 -0.378 -0.448", "Si -1.261 0.624 -1.394", "Si 0.664 -0.303 1.883", "H 1.926 -0.373 -1.164", "O 0.182 -2.069 -0.790", "O -2.149 -2.758 0.448", "H 0.819 3.262 0.909", "H 1.364 3.146 -1.354", "H 2.864 2.351 0.242", "H -2.338 -0.314 -1.847", "H -0.905 1.437 -2.592", "H -1.891 1.543 -0.406", "H -0.415 0.600 2.377", "H 0.442 -1.620 2.564", "H 1.954 0.216 2.423", "H -2.839 -2.396 -0.126", "H 0.881 -2.715 -0.604", "H -1.301 -2.538 -0.016"], "saddle 2": ["Si -0.583 -1.330 2.552", "Si -0.129 -0.023 0.644", "Si -2.040 1.233 0.129", "Si 0.341 -1.472 -1.139", "H 0.615 1.505 -1.134", "O 1.186 0.895 1.167", "O 2.656 1.484 -2.526", "H -0.935 -0.509 3.747", "H -1.743 -2.227 2.278", "H 0.562 -2.202 2.943", "H -2.380 1.154 -1.317", "H -1.844 2.664 0.490", "H -3.249 0.771 0.880", "H 1.799 -1.475 -1.442", "H -0.391 -1.085 -2.375", "H -0.033 -2.888 -0.838", "H 1.382 1.452 0.373", "H 2.964 0.565 -2.483", "H 1.822 1.488 -1.948"], "the products' complex": ["Si 0.839 0.319 -2.768", "Si -0.049 0.308 -0.575", "Si 1.208 1.949 0.574", "Si 0.701 -1.744 0.336", "H -1.247 0.500 2.886", "O -1.640 0.520 -0.503", "O -3.038 -1.354 0.659", "H 0.257 -0.760 -3.619", "H 0.582 1.606 -3.477", "H 2.318 0.115 -2.759", "H 0.893 1.989 2.032", "H 0.955 3.323 0.048", "H 2.674 1.700 0.452", "H 0.360 -1.894 1.781", "H 0.120 -2.926 -0.366", "H 2.185 -1.863 0.227", "H -2.492 -0.623 0.217", "H -2.847 -1.260 1.603", "H -1.778 0.096 3.253"], "saddle 3": ["Si -1.450 -2.053 1.327", "Si -0.167 -0.366 0.276", "Si -0.669 1.675 1.305", "Si -0.782 -0.277 -1.983", "H 1.008 1.521 -0.851", "O 1.385 -0.936 0.559", "O 3.229 0.803 -0.537", "H -1.169 -2.179 2.788", "H -1.246 -3.408 0.734", "H -2.903 -1.740 1.194", "H -1.274 2.639 0.347", "H 0.539 2.290 1.919", "H -1.657 1.528 2.426", "H -1.812 -1.307 -2.342", "H 0.381 -0.543 -2.872", "H -1.371 1.042 -2.336", "H 2.123 -0.396 0.185", "H 2.281 1.203 -0.739", "H 3.554 0.501 -1.400"], "intermediate 2": ["Si -1.814 -2.049 1.098", "Si -0.280 -0.461 0.305", "Si -0.906 1.649 1.171", "Si -0.390 -0.461 -2.057", "H 1.723 2.264 -1.140", "O 1.226 -0.923 0.851", "O 3.130 0.766 0.078", "H -1.838 -2.102 2.585", "H -1.511 -3.414 0.589", "H -3.174 -1.668 0.626", "H -1.442 2.549 0.115", "H 0.254 2.313 1.823", "H -1.970 1.494 2.205", "H -1.195 -1.619 -2.544", "H 0.970 -0.585 -2.646", "H -1.029 0.775 -2.583", "H 1.987 -0.331 0.576", "H 2.536 1.432 -0.471", "H 3.723 0.371 -0.580"], "saddle 4": ["Si -1.883 1.375 0.043", "Si 0.218 0.416 -0.421", "Si -0.147 -1.885 -0.786", "Si 1.051 1.343 -2.410", "H 1.039 -2.547 2.676", "O 1.313 0.732 0.785", "O 0.750 -0.324 3.088", "H -1.807 2.859 0.135", "H -2.852 1.026 -1.033", "H -2.424 0.864 1.333", "H 1.132 -2.644 -0.836", "H -1.018 -2.495 0.252", "H -0.830 -2.045 -2.101", "H 1.283 2.806 -2.269", "H 2.336 0.708 -2.810", "H 0.064 1.129 -3.503", "H 1.096 0.342 1.700", "H -0.197 -0.219 3.270", "H 0.876 -1.439 2.889"]}, "run_times": ["search by a learned potential (OrbMol-v2) plus a model of solvation, 3 runs (14 to 19 atoms): 21 to 994 s each on 16 vCPUs (AMD EPYC, Intel Xeon).", "convergence of saddles, with the descents to their ends, by B3LYP-D4 in C-PCM water, in PySCF, 4 runs (19 atoms): 307 to 493 s each on 8 vCPUs (AMD EPYC, Intel Xeon).", "relaxation of the lowest candidates by B3LYP-D4 in C-PCM water, in PySCF, 4 runs (19 atoms): 243 to 279 s each on 8 vCPUs (AMD EPYC, Intel Xeon).", "vibrations by B3LYP-D4 in C-PCM water, in PySCF, 10 runs (14 to 19 atoms): 98 to 322 s each on 16 vCPUs (AMD EPYC, Intel Xeon).", "relaxation of the lowest candidates by B3LYP-D4 in C-PCM water, in PySCF, 5 runs (2 to 15 atoms): 12 to 36 s each on 4 vCPUs (AMD EPYC).", "search by a learned potential (OrbMol-v2) plus a model of solvation, 3 runs (2 to 5 atoms): 10 to 234 s each on 4 vCPUs (AMD EPYC).", "vibrations by B3LYP-D4 in C-PCM water, in PySCF, 3 runs (2 to 5 atoms): 4 to 14 s each on 4 vCPUs (AMD EPYC).", "def2-TZVPD single points in PySCF, in four functionals in SMD water, and in ωB97M-V also in C-PCM and a vacuum, 13 runs (2 to 19 atoms): 5 to 331 s each on 4 vCPUs (AMD EPYC, Intel Xeon)."]}